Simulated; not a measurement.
{"material": "amorphous Ta₇₇La₂₃ oxide", "family": "optical oxide films and glasses", "design": {"base": "Ta", "second": "La", "second_percent": 23, "third": null, "third_percent": 0, "fourth": null, "fourth_percent": 0}, "nominal_atomic_percent": {"La": 7.03, "O": 69.42, "Ta": 23.55}, "method": "One cell of this glass, which learned potentials quenched from the melt and DFT then relaxed. One cell's values scatter about the glass's. Springs kept the hot anions from pairing. So fast a quench leaves more disorder than a real glass has, and the composition may really crystallise or unmix. VASP then calculated the cells in r²SCAN+rVV10 at one k-point, without spin. A learned potential proposes how the ions follow a strain or a field, and directions in which it slides are pinned. That can leave one cell's modulus a fifth too high. The moduli are Voigt's averages, an upper bound. Neighbours are counted within 1.32 times the cation's usual distance to its three nearest anions, and their means are over the cations. The mean bond length averages each kind of bond's median. The formation energy is from the elements' crystals and molecules, with no correction. The electrons' responses are plain r²SCAN's. The spectrum is of independent electrons on a finer mesh, with the empty bands raised by HSE06's shift. Tauc's line is fitted where α is 30,000 to 200,000 per cm, and no gap is given where it ends well below the cells' lowest transitions. The index is at 633 nm, from ε∞ in a finite field, with that spectrum's dispersion.", "check_against_measurements": {"summary": "Against measurements on dense films and bulk glasses of oxides and oxynitrides, this method's mean error, and its root-mean-square error in a change, were: density 1% low and 5% (45 cases); Young's modulus 18% low and 21% (29 cases); index 1% high and 3% (34 cases); dielectric constant κ 3% low and 37% (76 cases); Tauc gap 13% low and 23% (31 cases, and 1 with no value). Over amorphous materials of all sorts, they were 1% high and 2% for 50 bond lengths, and 1% high and 13% for 53 coordination numbers. No formation energy or thermal conductivity was compared.", "properties": {"density": {"bar": "met", "least_change_taken_as_resolved": "12%"}, "Young's modulus": {"bar": "missed, with an error in a change of 21% (23% among films), against a bar of 11% and 64% for predicting no change", "least_change_taken_as_resolved": "26%"}, "refractive index": {"bar": "missed, with an error in a change of 4.1% among films, against a bar of 3.5% and 19% for predicting no change", "least_change_taken_as_resolved": "7%"}, "dielectric constant κ": {"bar": "missed, with an error in a change of 37% (45% among films), against a bar of 15% and 90% for predicting no change", "least_change_taken_as_resolved": "57%"}, "Tauc gap": {"bar": "missed, with an error in a change of 23%, against a bar of 9% and 39% for predicting no change", "least_change_taken_as_resolved": "26%"}, "mean bond length": {"bar": "missed, with an error in a change of 2.7% among films, against a bar of 2% and 22% for predicting no change", "least_change_taken_as_resolved": "4%"}, "mean coordination number": {"bar": "missed, with an error in a change of 13% (15% among films), against a bar of 10% and 69% for predicting no change", "least_change_taken_as_resolved": "17%"}}}, "atoms_in_the_cell": {"La": 7, "O": 68, "Ta": 23}, "density_g_per_cm3": 7.163, "youngs_modulus_gpa": 87.455, "mean_coordination": 6.133, "mean_bond_length_angstrom": 2.117, "formation_energy_ev_per_atom": -3.198, "static_dielectric_constant": 17.727, "refractive_index": 2.041, "tauc_gap_ev": 4.76, "bulk_modulus_gpa": 75.477, "shear_modulus_gpa": 33.46, "electronic_dielectric_constant": 4.011, "hse06_gap_between_levels_at_gamma_ev": 4.3, "failures": [], "structure_from_the_learned_potential": {"cubic_cell_side_angstrom": 11.379, "positions_angstrom": {"La": [[5.735, 8.967, 4.815], [6.377, 1.548, 6.513], [0.175, 11.078, 1.57], [2.654, 8.658, 10.436], [5.518, 4.98, 4.616], [2.926, 2.362, 2.284], [5.372, 1.161, 10.611]], "O": [[4.422, 10.24, 3.531], [6.818, 7.632, 0.285], [4.788, 3.719, 2.777], [0.269, 7.601, 8.802], [9.339, 0.277, 5.83], [2.033, 10.16, 0.607], [1.537, 10.057, 6.48], [1.998, 4.487, 1.277], [1.814, 6.339, 10.632], [2.126, 0.096, 2.786], [10.315, 10.101, 8.415], [4.392, 5.804, 6.708], [2.979, 1.121, 9.167], [9.562, 6.733, 4.716], [4.157, 5.522, 9.527], [6.201, 10.454, 0.159], [4.273, 3.009, 5.755], [2.043, 5.217, 5.272], [5.439, 8.257, 7.053], [1.472, 10.022, 8.863], [8.593, 9.266, 10.883], [6.952, 4.424, 10.951], [8.19, 11.151, 1.945], [9.125, 8.416, 2.085], [11.335, 1.618, 9.133], [10.501, 4.733, 5.685], [4.225, 0.637, 1.216], [9.548, 1.472, 2.997], [9.192, 6.752, 10.025], [10.507, 10.312, 3.551], [2.04, 3.502, 10.197], [7.541, 3.797, 5.39], [9.554, 3.386, 1.219], [8.221, 9.553, 4.421], [0.657, 2.247, 1.463], [1.62, 3.834, 7.553], [4.372, 3.357, 0.135], [6.895, 2.555, 1.608], [4.042, 8.582, 1.19], [9.219, 3.303, 9.474], [8.66, 0.613, 8.246], [11.379, 4.901, 3.116], [3.306, 8.067, 5.271], [4.368, 10.786, 6.723], [1.749, 2.642, 4.314], [8.646, 5.184, 7.681], [6.482, 8.735, 2.483], [11.043, 5.126, 11.37], [6.576, 5.62, 2.184], [7.798, 1.487, 10.815], [7.12, 6.448, 5.489], [0.188, 7.638, 3.639], [10.042, 0.883, 0.086], [4.816, 6.995, 3.512], [7.686, 9.132, 8.449], [7.048, 0.811, 4.399], [6.039, 0.336, 8.602], [0.755, 7.253, 6.283], [3.082, 7.522, 8.124], [5.531, 8.303, 9.521], [10.087, 9.028, 6.254], [2.109, 1.452, 6.919], [4.462, 5.823, 0.76], [0.012, 8.212, 0.164], [3.961, 10.163, 9.057], [6.774, 6.229, 8.912], [6.53, 3.217, 8.378], [6.952, 10.477, 6.592]], "Ta": [[7.629, 4.386, 9.185], [8.869, 10.3, 7.113], [5.357, 7.293, 1.79], [3.5, 10.478, 1.964], [9.427, 1.468, 9.703], [5.85, 4.162, 1.235], [9.832, 8.53, 3.741], [7.514, 9.574, 1.072], [7.658, 7.875, 9.973], [8.563, 5.292, 5.848], [2.673, 6.859, 6.353], [3.042, 4.94, 11.055], [0.045, 4.01, 1.464], [5.688, 9.875, 8.156], [0.264, 9.04, 7.526], [2.437, 3.191, 5.868], [8.614, 1.79, 1.307], [1.611, 2.384, 8.785], [11.131, 6.834, 10.48], [4.964, 6.739, 8.315], [2.739, 11.021, 7.688], [8.69, 0.08, 4.046], [0.098, 6.0, 4.7]]}}, "structure_relaxed_by_dft": {"cubic_cell_side_angstrom": 11.299, "positions_angstrom": {"La": [[5.675, 8.883, 4.818], [6.243, 1.525, 6.465], [0.36, 10.84, 1.328], [2.822, 8.58, 10.377], [5.523, 4.847, 4.594], [2.797, 2.326, 2.378], [5.196, 1.151, 10.558]], "O": [[4.65, 10.363, 3.491], [6.733, 7.594, 0.337], [4.719, 3.652, 2.747], [0.251, 7.475, 8.746], [9.509, 0.283, 5.784], [2.407, 10.361, 0.329], [1.552, 9.972, 6.381], [1.955, 4.465, 1.315], [1.798, 6.377, 10.664], [2.212, 11.223, 2.699], [10.202, 9.919, 8.217], [4.357, 5.709, 6.65], [2.956, 1.172, 9.105], [9.498, 6.644, 4.638], [4.069, 5.534, 9.479], [5.767, 10.313, 0.606], [4.165, 2.929, 5.649], [2.034, 5.154, 5.159], [5.371, 8.18, 7.019], [1.465, 9.899, 8.781], [8.25, 9.452, 10.806], [6.902, 4.366, 10.861], [8.075, 11.09, 2.027], [9.002, 8.439, 2.114], [11.203, 1.506, 9.067], [10.46, 4.686, 5.698], [4.268, 0.914, 1.345], [9.55, 1.562, 2.925], [9.17, 6.923, 10.077], [10.484, 10.276, 3.429], [1.905, 3.529, 10.135], [7.535, 3.772, 5.405], [9.462, 3.319, 1.017], [8.264, 9.572, 4.602], [0.655, 2.184, 1.316], [1.53, 3.819, 7.495], [4.32, 3.347, 0.052], [6.849, 2.489, 1.547], [3.981, 8.452, 1.342], [9.078, 3.137, 9.319], [8.545, 0.502, 8.061], [11.209, 4.75, 3.084], [3.278, 8.079, 5.2], [4.346, 10.757, 6.663], [1.521, 2.555, 4.345], [8.651, 5.217, 7.712], [6.49, 8.507, 2.62], [10.923, 5.245, 0.066], [6.56, 5.505, 2.211], [7.677, 1.338, 10.697], [7.066, 6.413, 5.533], [0.203, 7.555, 3.564], [9.927, 0.724, 0.055], [4.732, 6.814, 3.58], [7.623, 9.027, 8.315], [7.173, 0.96, 4.442], [6.038, 0.329, 8.596], [0.769, 7.158, 6.215], [3.048, 7.475, 8.013], [5.466, 8.281, 9.482], [10.131, 8.876, 6.052], [2.015, 1.429, 6.888], [4.429, 5.749, 0.783], [0.161, 8.456, 0.163], [3.941, 10.148, 8.982], [6.729, 6.206, 8.899], [6.383, 3.264, 8.243], [6.85, 10.412, 6.492]], "Ta": [[7.565, 4.323, 9.101], [8.808, 10.146, 6.845], [5.314, 7.14, 1.869], [3.767, 10.469, 1.88], [9.284, 1.292, 9.556], [5.801, 4.072, 1.219], [9.824, 8.509, 3.753], [7.356, 9.504, 1.2], [7.557, 7.879, 9.922], [8.533, 5.278, 5.864], [2.687, 6.805, 6.243], [2.979, 4.891, 11.011], [11.286, 3.943, 1.391], [5.664, 9.831, 8.079], [0.312, 8.9, 7.419], [2.323, 3.155, 5.827], [8.566, 1.692, 1.227], [1.518, 2.366, 8.733], [11.112, 6.96, 10.508], [4.94, 6.667, 8.241], [2.69, 10.948, 7.621], [8.789, 0.198, 4.019], [0.099, 5.896, 4.617]]}}, "run_times": ["melt and quench on the learned potential PET-MAD-S 1.6 (with VASP's single points, to correct its pressure), 6 runs (98 atoms): 5,559 to 6,025 s each on 4 vCPUs (AMD EPYC).", "r²SCAN+rVV10 relaxation in VASP, 6 runs (98 atoms): 1,122 to 6,409 s each on 16 vCPUs (AMD EPYC).", "r²SCAN response to a field in VASP, 4 runs (98 atoms): 1,746 to 3,825 s each on 16 vCPUs (AMD EPYC, Intel Xeon).", "r²SCAN+rVV10 force constants in VASP, 4 runs (98 atoms): 890 to 1,407 s each on 16 vCPUs (AMD EPYC, Intel Xeon).", "r²SCAN+rVV10 elastic constants in VASP, 6 runs (98 atoms): 1,095 to 2,349 s each on 16 vCPUs (AMD EPYC, Intel Xeon).", "HSE06 levels in VASP, 4 runs (98 atoms): 413 to 500 s each on 16 vCPUs (AMD EPYC).", "r²SCAN optical spectrum in VASP, 4 runs (98 atoms): 1,024 to 1,294 s each on 16 vCPUs (AMD EPYC)."]}